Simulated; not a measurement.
{"formula": "LaNpN3", "space_group": "Pnma", "property": "relaxed structure and formation energy", "method": {"name": "r²SCAN", "program": "dft", "known_error": "On compounds of Pa to Cm in our tests, with or without rVV10, it missed over 50 measured formation enthalpies by 0.07 to 0.08 eV per atom and 147 volumes by 2.2% on average."}, "notes": ["A learned potential took the relaxation's first steps, and DFT finished it. No distortion of lower symmetry was looked for, except any that an order of spins or orbitals brings, so the crystal may be unstable against one.", "The values with spin–orbit coupling rest on a further run, with no atom moved and the spins started along c. All the others leave it out. With Pa to Cm we haven't tested the coupling's effect on the formation energy against measurement, and it can differ much between functionals and between programs.", "The hull is built from a list of measured and predicted phases of these elements, in the same method. Most of those were relaxed by a learned potential and then loosely by DFT, which in a few left the potential's cell as it was.", "In our tests the cohesive energies of Th to Cm missed by up to 1 eV per atom.", "A label such as N1 counts that element's sites, in the structure's order.", "The formation energy is relative to double hcp La, α-Np and N₂ molecules.", "A partly filled 5f shell has several states in r²SCAN, and a calculation can end in one that is up to 0.1 eV per atom above the lowest, with another gap and another ranking of the magnetic orders.", "The moments on neptunium are the spins alone, without the orbital moment, which opposes the spin and is usually as large or larger. The real moments on neptunium, and their order, may be quite different, or they may vanish.", "Neptunium has no stable isotope, so this crystal is radioactive.", "With spin–orbit coupling a gap in r²SCAN is usually too narrow, so it needn't be nearer the real one than the gap without.", "r²SCAN can choose the wrong magnetic order, or give one to a crystal that really has none."], "values": {"formation_energy_eV_per_atom": -1.557, "energy_above_hull_meV_per_atom": 0, "cohesive_energy_eV_per_atom": 6.09, "band_gap_eV": 1.27, "gap_is_direct": true, "least_direct_gap_eV": 1.27, "density_g_per_cm3": 9.3, "volume_Å3_per_atom": 14.92, "magnetic_order": "antiferromagnetic", "kind_of_order_is_decided_in_this_method": true, "net_moment_μB_per_formula_unit": 0.0, "formation_energy_with_spin_orbit_eV_per_atom": -1.6, "band_gap_with_spin_orbit_eV": 0.56, "dimensions_of_bonding": 3, "is_polar": false, "nearest_neighbours_Å": {"Np–N": 2.04, "La–N": 2.49}, "neighbours": {"La": "8 N at 2.49 to 3.00 Å and 8 Np at 3.47 to 3.86 Å [2 more N at 3.42 to 3.47 Å]", "Np": "6 N (2 at 2.04, 2 at 2.17 and 2 at 2.29 Å) and 8 La at 3.47 to 3.86 Å [NpN₆ octahedron, uneven bonds]", "N1": "2 Np at 2.17 Å (151° apart) and 2 La at 2.49 and 2.69 Å", "N2": "2 Np at 2.04 and 2.29 Å (153° apart) and 3 La (1 at 2.59, 1 at 2.82 and 1 at 3.00 Å)"}, "lowest_mixture_of_other_formulas": [{"formula": "La2NpN4", "space_group": "Pbam", "share_of_atoms": 0.7, "formation_energy_eV_per_atom": -1.592, "structure_is_from": "Alexandria"}, {"formula": "Np16N25", "space_group": "R3", "share_of_atoms": 0.256, "formation_energy_eV_per_atom": -1.52, "structure_is_by_analogy": true}, {"formula": "N2", "space_group": "Pa-3", "share_of_atoms": 0.044, "formation_energy_eV_per_atom": -0.016, "structure_is_from": "the Materials Project"}], "energy_above_that_mixture_meV_per_atom": -52}, "structure": {"cell": {"a": 6.004, "b": 8.417, "c": 5.904}, "sites": [["La", "4c", 0.0397, 0.25, 0.4936], ["Np", "4a", 0, 0, 0], ["N", "4c", 0.478, 0.25, 0.5899], ["N", "8d", 0.1975, 0.5453, 0.7269]], "relaxed_in": "r²SCAN", "before_relaxation": {"source": "a guess, made by putting other elements into another crystal's structure, and relaxing or resizing it with learned potentials", "space_group": "Pnma", "cell": {"a": 6.002, "b": 8.399, "c": 5.942}, "sites": [["La", "4c", 0.0415, 0.25, 0.4945], ["Np", "4a", 0, 0, 0], ["N", "4c", 0.4771, 0.25, 0.5945], ["N", "8d", 0.1925, 0.5472, 0.7308]]}}, "notes_on_the_results": {"notes": ["Through its 8 N, La shares faces with 2 Np, edges with 4 La and 4 Np, and corners with 6 La and 2 Np. Through its 6 N, Np shares faces with 2 La, edges with 4 La, and corners with 2 La and 6 Np (Np–N–Np 151 to 153°).", "Another structure of this formula, one from Alexandria in space group C2/m, lies 6 meV per atom above the crystal.", "The relaxed crystal is itself among the listed phases, one built by analogy with a form of LaUN₃.", "The band gap is direct, at Γ. r²SCAN puts the filled 5f levels of neptunium too high and the empty ones too low, so the real gap may be much wider than r²SCAN's."]}, "run_times": {"relaxation_and_ground_state": ["The learned potential PET-OMat, first guess at the structure, which DFT may not use (20 atoms): 7 s on 4 vCPUs (AMD EPYC).", "r²SCAN single point, 6 runs (20 atoms): from 51 s (72 k-points, light settings) to 2.3 min (72 k-points, spin-polarised, light settings) on 4 vCPUs (Intel Xeon), summing to 8.9 min.", "r²SCAN single point, 37 runs (spin-polarised): from 14 s (20 atoms, 72 k-points, light settings) to 6.3 min (40 atoms, 36 k-points, light settings) on 16 vCPUs, summing to 71 min.", "r²SCAN relaxation, 2 runs (20 atoms, 72 k-points, spin-polarised): 93 s (9 steps) and 2.1 min (10 steps) on 16 vCPUs (AMD EPYC).", "r²SCAN single point with band energies, 3 runs (20 atoms, spin-polarised): from 14 s (24 k-points, bands at 13 k-points) to 53 s (144 k-points, bands at 96 k-points) on 16 vCPUs (AMD EPYC), summing to 1.9 min.", "r²SCAN+SOC single point with band energies, 2 runs (20 atoms, 24 k-points): 78 s (bands at 13 k-points) and 5.4 min (with a search for the band edges over many further k-points) on 16 vCPUs (AMD EPYC).", "Together these used 23 vCPU-hours."]}}